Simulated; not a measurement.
{"formula": "FeZr6Br14", "space_group": "Cmce", "property": "magnetic ground state among collinear orders", "method": {"name": "r²SCAN+rVV10", "program": "dft", "known_error": "On insulators without a U in our tests, it told rightly whether a magnet has a net moment or is an antiferromagnet in 124 of 135, missed measured ordered moments by 0.4 μB on average, and gave an order to 9 of 22 that really have none. Its competing phases and elements may have used any of our builds. Put on one zero, their energies agreed within 0.13 meV per atom in nine of ten, but about one magnetic run in fifty ended in another state."}, "notes": ["The gap of a halide in r²SCAN+rVV10 is typically 25 to 35% too narrow, by our tests."], "structure": {"cell": {"a": 14.995, "b": 13.415, "c": 12.249}, "sites": [["Fe", "4a", 0, 0, 0], ["Zr", "8f", 0, 0.1497, 0.1089], ["Zr", "16g", 0.1175, 0.0707, 0.883], ["Br", "8d", 0.2543, 0, 0], ["Br", "8e", 0.25, 0.3434, 0.25], ["Br", "8f", 0, 0.1556, 0.7353], ["Br", "16g", 0.125, 0.0889, 0.2507], ["Br", "16g", 0.1249, 0.2456, 0.9916]], "relaxed_in": "r²SCAN+rVV10", "starting_structure": "a calculated one from the Materials Cloud three-dimensional crystals database, as copied in the data set Massive Atomic Diversity"}, "values": {"magnetic_order": "none", "kind_of_order_is_decided_in_this_method": true, "net_moment_μB_per_formula_unit": 0.0}, "ground_state": {"method": "r²SCAN+rVV10", "program": "dft", "energy_above_hull_meV_per_atom": 0}, "notes_on_the_results": {"notes": ["No lower state came from starting with parallel or opposed spins."]}}